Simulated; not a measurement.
{"formula": "CsLiSbCl6", "space_group": "P312", "property": "band gap", "method": {"name": "HSE06, without phonons or spin–orbit coupling, but for the values that name the coupling", "program": "dft", "known_error": "We have no test on such magnets, and in our tests on 44 magnetic insulators of 3d metals HSE06 missed the measured gap by 0.7 eV on average."}, "notes": ["Whether the gap is direct is judged in the zone of the magnetic cell, which is twice as large as the crystal's primitive cell and folds its bands.", "That is with the moments along c, and is only an estimate, since a magnet's band edges may be other states in the two methods.", "The remaining notes are on the crystal's structure and ground state.", "r²SCAN+rVV10 can choose the wrong magnetic order, or give one to a crystal that really has none."], "caution": "The crystal's structure or ground state is in some doubt; see the notes after the results.", "structure": {"cell": {"a": 6.533, "c": 7.801}, "sites": [["Cs", "1a", 0, 0, 0], ["Li", "1d", "1/3", "2/3", 0.5], ["Sb", "1f", "2/3", "1/3", 0.5], ["Cl", "6l", 0.3674, 0.0029, 0.6861]], "relaxed_in": "r²SCAN+rVV10", "starting_structure": "a calculated one from the Alexandria database"}, "values": {"band_gap_eV": 0.91, "gap_type": "indirect", "least_direct_gap_eV": 1.01, "band_gap_with_spin_orbit_eV": 0.91, "sizes_of_the_largest_moments_within_atomic_spheres_μB": {"Sb": 0.19, "Cl": 0.11}}, "ground_state": {"method": "r²SCAN+rVV10", "program": "dft", "energy_above_hull_meV_per_atom": 94, "band_gap_eV": 0.38, "band_gap_with_spin_orbit_eV": 0.38, "magnetic_order": "antiferromagnetic", "kind_of_order_is_decided_in_this_method": false}, "notes_on_the_results": {"notes": ["Spin–orbit coupling doesn't change the gap in r²SCAN+rVV10 on this structure, and so is taken not to change HSE06's.", "The remaining notes are on the crystal's structure and ground state.", "The magnetic order is undecided, since the lowest states are too close to rank with confidence.", "The gap depends on the order: in r²SCAN+rVV10 and on the same k-points, another state, with a net moment of 1.0 μB per formula unit, has a gap that is 0.12 eV narrower.", "By the formula's charges, its Sb has a partly filled s shell, so in the real crystal those ions may split into two valences, and have no moments. In our tests the lowest forms of BaBiO₃, SrBiO₃ and BiO₂ had two Bi sites and no moments."]}, "run_times": {"this_property": ["HSE06 single point with band energies (18 atoms, 12 k-points, bands at 3 k-points, spin-polarised): 1.7 min on 16 vCPUs (Intel Xeon)."]}}